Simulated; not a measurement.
{"formula": "LiBa4W2N7", "space_group": "P2/c", "property": "electric field gradients and quadrupole couplings", "method": {"name": "r²SCAN", "program": "dft", "known_error": "In our tests on 74 crystals, 83 quadrupole couplings of various elements lay typically 10% from the measured ones, and within 25% four times in five, though small ones can be far off."}, "notes": ["The gradients are for atoms at rest. Vzz is the tensor's principal value of largest size. A coupling is the size of eQVzz/h, for the isotope's tabulated quadrupole moment Q (Stone, IAEA, INDC(NDS)-0833, 2021). A site's number counts its element's sites in the structure's order.", "Spin–orbit coupling is left out, which can move the gradients at and beside W. In our tests it moved some heavy elements' by next to nothing, and Bi's in Bi₂Se₃ by over half.", "We haven't compared a gradient at W1 and W2 with measurement, so the known error doesn't cover it.", "The remaining notes are on the crystal's structure and ground state.", "The gap in r²SCAN is typically 20 to 30% too narrow, by our tests."], "caution": "Some of these results are doubtful; see the notes after them.", "values": {"sites": {"Li": {"Vzz_1e21_V_per_m2": 0.29, "asymmetry": 0.34, "isotope": "7Li", "quadrupole_coupling_size_MHz": 0.282, "highest_NQR_line_MHz": 0.143}, "Ba1": {"Vzz_1e21_V_per_m2": 7.7, "asymmetry": 0.79, "isotope": "137Ba", "quadrupole_coupling_size_MHz": 43.9, "highest_NQR_line_MHz": 24.1}, "Ba2": {"Vzz_1e21_V_per_m2": -16.4, "asymmetry": 0.01, "isotope": "137Ba", "quadrupole_coupling_size_MHz": 93.3, "highest_NQR_line_MHz": 46.7}, "Ba3": {"Vzz_1e21_V_per_m2": -11.4, "asymmetry": 0.47, "isotope": "137Ba", "quadrupole_coupling_size_MHz": 65.0, "highest_NQR_line_MHz": 33.7}, "Ba4": {"Vzz_1e21_V_per_m2": 15.7, "asymmetry": 0.79, "isotope": "137Ba", "quadrupole_coupling_size_MHz": 89.8, "highest_NQR_line_MHz": 49.4}, "Ba5": {"Vzz_1e21_V_per_m2": 10.0, "asymmetry": 0.61, "isotope": "137Ba", "quadrupole_coupling_size_MHz": 57.2, "highest_NQR_line_MHz": 30.3}, "W1": {"Vzz_1e21_V_per_m2": -10.6, "asymmetry": 0.8}, "W2": {"Vzz_1e21_V_per_m2": -10.2, "asymmetry": 0.03}, "N1": {"Vzz_1e21_V_per_m2": -0.81, "asymmetry": 0.93, "Vzz_axis": "at 30° to its shortest bond (to W)", "isotope": "14N", "quadrupole_coupling_size_MHz": 0.399, "highest_NQR_line_MHz": 0.392}, "N2": {"Vzz_1e21_V_per_m2": 0.28, "asymmetry": 0.81, "Vzz_axis": "along b", "isotope": "14N", "quadrupole_coupling_size_MHz": 0.137, "highest_NQR_line_MHz": 0.13}, "N3": {"Vzz_1e21_V_per_m2": -2.9, "asymmetry": 0.82, "Vzz_axis": "towards a neighbouring Li", "isotope": "14N", "quadrupole_coupling_size_MHz": 1.43, "highest_NQR_line_MHz": 1.37}, "N4": {"Vzz_1e21_V_per_m2": -2.04, "asymmetry": 0.78, "Vzz_axis": "towards a neighbouring W", "isotope": "14N", "quadrupole_coupling_size_MHz": 1.01, "highest_NQR_line_MHz": 0.952}, "N5": {"Vzz_1e21_V_per_m2": -3.65, "asymmetry": 0.57, "Vzz_axis": "towards a neighbouring W", "isotope": "14N", "quadrupole_coupling_size_MHz": 1.81, "highest_NQR_line_MHz": 1.61}, "N6": {"Vzz_1e21_V_per_m2": 2.81, "asymmetry": 0.95, "Vzz_axis": "at 83° to its shortest bond (to W)", "isotope": "14N", "quadrupole_coupling_size_MHz": 1.39, "highest_NQR_line_MHz": 1.37}, "N7": {"Vzz_1e21_V_per_m2": 2.72, "asymmetry": 0.73, "Vzz_axis": "at 81° to its shortest bond (to W)", "isotope": "14N", "quadrupole_coupling_size_MHz": 1.35, "highest_NQR_line_MHz": 1.25}, "N8": {"Vzz_1e21_V_per_m2": -2.97, "asymmetry": 0.88, "Vzz_axis": "towards a neighbouring W", "isotope": "14N", "quadrupole_coupling_size_MHz": 1.47, "highest_NQR_line_MHz": 1.43}}}, "structure": {"cell": {"a": 10.42, "b": 6.48, "c": 17.314, "beta": 117.3}, "sites": [["Li", "4g", 0.1339, 0.0396, 0.2611], ["Ba", "2e", 0, 0.5124, 0.25], ["Ba", "2f", 0.5, 0.8068, 0.25], ["Ba", "4g", 0.1958, 0.3541, 0.1206], ["Ba", "4g", 0.243, 0.2222, 0.4839], ["Ba", "4g", 0.3469, 0.2705, 0.9253], ["W", "4g", 0.0188, 0.1685, 0.5977], ["W", "4g", 0.4523, 0.2727, 0.3455], ["N", "2a", 0, 0, 0], ["N", "2f", 0.5, 0.2601, 0.25], ["N", "4g", 0.0675, 0.0257, 0.8472], ["N", "4g", 0.0755, 0.4205, 0.9347], ["N", "4g", 0.2084, 0.2215, 0.6745], ["N", "4g", 0.2556, 0.3144, 0.3066], ["N", "4g", 0.4447, 0.4881, 0.0832], ["N", "4g", 0.4811, 0.033, 0.091]], "relaxed_in": "r²SCAN", "starting_structure": "a measured one from the Crystallography Open Database"}, "ground_state": {"method": "r²SCAN", "program": "dft", "energy_above_hull_meV_per_atom": 0, "magnetic_order": "none"}, "notes_on_the_results": {"notes": ["By Löwdin's projections, N3's p orbital along the axis of Vzz holds 1.46 electrons, and the two across it 1.40 each on average; N5's p orbital along the axis of Vzz holds 1.41 electrons, and the two across it 1.37 each on average; N8's p orbital along the axis of Vzz holds 1.40 electrons, and the two across it 1.37 each on average. These counts move charge from anions to cations, so they compare only between sites with like neighbours, and to about 0.03 electron. In our tests an imbalance of under 0.2 electron followed the gradient poorly.", "Where the asymmetry is near 1, Vzz's sign and axis say little."]}, "run_times": {"this_property": ["r²SCAN single point with electric field gradients (56 atoms, 36 k-points): 28 s on 16 vCPUs (AMD EPYC).", "r²SCAN single point (56 atoms, 36 k-points): 52 s on 16 vCPUs (AMD EPYC).", "Together these used 21 vCPU-minutes."]}}